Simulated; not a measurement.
{"formula": "BiFeO4", "space_group": "I4_1md", "property": "Bader charges", "method": {"name": "r²SCAN+U (U = 2.5 eV on Fe), with Bader's analysis of the density", "program": "our DFT code", "known_error": "In our tests on over 100 crystals, our DFT code's and VASP's mean charges of an element differed by 0.01 e in the median, and by about 0.3 e at most, in perchlorates, where our DFT code's match a calculation with all the electrons."}, "notes": ["A Bader charge is not an oxidation state: in a salt it's usually smaller, and in an alloy it also counts how the atoms share the space.", "Our own script averages the atoms' charges, and gives any maximum of the density on a bond between two like atoms of a non-metal or metalloid to those atoms.", "The values leave out spin–orbit coupling.", "The remaining notes are on the crystal's structure and ground state.", "The ground state's two gaps alone don't show whether spin–orbit coupling has inverted the bands.", "In our tests on oxides, the gap in r²SCAN with a U missed measured ones by 0.5 eV on average, and was about as often too wide as too narrow.", "r²SCAN+U can choose the wrong magnetic order, or give one to a crystal that really has none."], "values": {"mean_charges_e": {"Bi": 2.64, "Fe": 1.98, "O": -1.16}, "mean_basin_volumes_Å3": {"Bi": 12.6, "Fe": 7.8, "O": 13.1}}, "structure": {"cell": {"a": 6.758, "c": 6.381}, "sites": [["Bi", "4a", 0, 0, 0], ["Fe", "4a", 0, 0, 0.4835], ["O", "8b", 0, 0.3015, 0.5004], ["O", "8b", 0, 0.3111, 0.9858]], "relaxed_in": "r²SCAN+U (U = 2.5 eV on Fe)", "starting_structure": "a calculated one from the Open Quantum Materials Database"}, "ground_state": {"method": "r²SCAN+U", "program": "our DFT code", "energy_above_hull_meV_per_atom": 43, "magnetic_order": "antiferromagnetic"}, "run_times": {"this_property": ["Our DFT code, r²SCAN+U single point with Bader charges (12 atoms, 256 k-points, spin-polarised): 54 s on 4 vCPUs (AMD EPYC)."]}}